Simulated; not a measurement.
{"formula": "Mg4RhPd", "space_group": "P4/mmm", "property": "plasma frequency and Fermi velocity", "method": {"name": "r²SCAN", "program": "The DFT code and BoltzTraP2 26.3.1", "known_error": "In our tests on 28 metals, its plasma frequencies missed the measured ones by 13% in the median and were mostly too high, most of all in the magnets Fe and FeSn, at 1.7 and 2.6 times the measured."}, "notes": ["BoltzTraP2 interpolated the bands from 1200 irreducible k-points. The sums over the Fermi surface are at 300 K, without spin–orbit coupling. The plasma frequency is Drude's, unscreened. All electrons are taken to have one mean free path λ, which isn't calculated. Correlations that make electrons heavier are left out."], "values": {"plasma_frequency_eV": 5.66, "rms_fermi_velocity_1e5_m_per_s": 8.15, "resistivity_times_mean_free_path_1e-16_ohm_m2": 13.0, "lowest_plasma_frequency_eV": 5.41, "highest_plasma_frequency_eV": 6.12, "resistivity_times_mean_free_path_along_best_axis_1e-16_ohm_m2": 12.6, "resistivity_times_mean_free_path_along_worst_axis_1e-16_ohm_m2": 13.2}, "structure": {"cell": {"a": 3.189, "c": 10.238}, "sites": [["Mg", "2g", 0, 0, 0.3512], ["Mg", "2h", 0.5, 0.5, 0.1402], ["Rh", "1a", 0, 0, 0], ["Pd", "1d", 0.5, 0.5, 0.5]], "relaxed_in": "r²SCAN", "starting_structure": "a calculated one from the Alexandria database"}, "ground_state": {"method": "r²SCAN", "program": "dft", "energy_above_hull_meV_per_atom": 8, "magnetic_order": "none"}, "notes_on_the_results": {"notes": ["The plasma frequency is 5.41 eV in the ab plane and 6.12 along c, with a root mean square of 5.66. On their own k-mesh, these sums have 0.32 states per eV and atom at the Fermi level.", "The resistivity times λ is 13.2 × 10⁻¹⁶ Ω m² in the ab plane and 12.6 along c, with a harmonic mean of 13.0."]}, "run_times": {"this_property": ["r²SCAN single point with band energies, 5 runs (6 atoms, 432 k-points): from 11 s (bands at 84 k-points) to 21 s (bands at 320 k-points) on 4 vCPUs (AMD EPYC), summing to 79 s.", "r²SCAN single point with band energies, 2 runs (6 atoms, 432 k-points): 6 s (bands at 462 k-points) and 12 s (bands at 1,200 k-points) on 16 vCPUs (AMD EPYC).", "BoltzTraP2, band interpolation and Boltzmann transport, 4 runs (6 atoms, 6 bands): from 11 s (198 irreducible k-points) to 26 s (1,200 irreducible k-points) on 4 vCPUs (AMD EPYC), summing to 62 s.", "Together these used 14 vCPU-minutes."]}}